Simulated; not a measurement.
{"formula": "NiSiSe", "space_group": "Pca2_1", "property": "refractive index and optical absorption", "method": {"name": "r²SCAN by independent particles, moved to HSE06's gap, without excitons, local fields, phonons or spin–orbit coupling", "program": "dft", "known_error": "In our tests on 54 crystals with direct gaps over 1.2 eV, it missed the refractive index measured below the gap by 3% on average, while Abbe numbers were about a quarter too high, and absorption near the edge was often only half the measured."}, "notes": ["The onsets share the error of HSE06's gap. In our tests on eight compounds of Cr, Fe, Co or Ni without moments, HSE06's gap was always wider than the measured one, by 0.5 to 2.3 eV, about as much as it lay above plain r²SCAN's.", "Coordinates of k are in the reciprocal axes of the conventional cell."], "caution": "The crystal's structure or ground state is in some doubt; see the notes after the results.", "structure": {"cell": {"a": 5.68, "b": 5.756, "c": 5.645}, "sites": [["Ni", "4a", 0.0101, 0.2406, 0], ["Si", "4a", 0.1196, 0.1195, 0.3787], ["Se", "4a", 0.1201, 0.6357, 0.1155]], "relaxed_in": "r²SCAN", "starting_structure": "a calculated one from the Alexandria database"}, "values": {"refractive_index_at_long_wavelengths": 4.73, "electronic_permittivity": 22.4, "refractive_index_at_589_nm": 5.6, "refractive_index_at_589_nm_by_polarisation": {"along a": 5.43, "along b": 6.0, "along c": 5.36}, "birefringence_at_long_wavelengths": 0.059, "birefringence_at_589_nm": 0.634, "abbe_number": null, "onset_of_direct_absorption_at_1_per_μm_eV": 0.95, "onset_above_band_gap_eV": 0.59, "onset_of_direct_absorption_at_10_per_μm_eV": 1.38, "direct_absorption_at_589_nm_per_μm": 45, "efficiency_of_an_ideal_solar_cell_0.5_μm_thick_by_direct_absorption_percent": 5.5}, "ground_state": {"method": "r²SCAN", "program": "dft", "energy_above_hull_meV_per_atom": 202, "magnetic_order": "none"}, "notes_on_the_results": {"notes": ["Every transition is moved up by 0.23 eV, which makes the least direct gap 0.85 eV, as in HSE06. The band gap in HSE06 is 0.36 eV, and without phonons nothing is absorbed between the two.", "The transition across r²SCAN's least direct gap, at a point near k = (0, 0.23, 0), is weak: its Kane energy 2|p|²/m is 0.06 eV, as a mean over polarisations (0.17 along a, 0.00 along b and 0.00 along c). The first transition at that point whose mean Kane energy is 1 eV or more lies 2.54 eV higher.", "Some polarisation reaches 1 per μm at 0.92 eV, and at 1.08 eV all of them do, a spread of 0.16 eV. By axis, it is first reached at 0.92 eV along a, 1.04 eV along b and 1.08 eV along c.", "Up to 8 eV, the mean ε₂, smoothed by 0.1 eV, has a peak of 29 at 2.5 eV.", "Light of 589 nm lies above the direct gap, so the index there is the real part of a complex one, which we haven't tested and which can change fast with the wavelength. The mean index doesn't rise from 656 nm to 486, where it is 5.48 and 4.79, so it has no Abbe number.", "Sunlight (AM1.5G) offers 67.4 mA/cm² above the band gap of 0.36 eV, of which a film 500 nm thick on a mirror, with no reflection at its front, absorbs 49.6 by direct transitions. With only the radiative loss of a perfect absorber with that gap, a film's efficiency would be 5.5%. With so indirect a gap a real film also absorbs with a phonon's help, as silicon does, and could be far more efficient.", "The remaining notes are on the crystal's structure and ground state.", "In r²SCAN, a gap as narrow as this crystal's is often half the real one, or less."]}, "run_times": {"this_property": ["HSE06 single point with band energies, 3 runs (12 atoms, 5×5×5 k-mesh): from 39 s to 78 s (both of those: bands at 11 k-points) on 16 vCPUs, summing to 2.6 min.", "HSE06 single point (12 atoms, 5×5×5 k-mesh): 26 s on 16 vCPUs (AMD EPYC).", "r²SCAN single point with independent-particle optics (12 atoms, 200 k-points, 100-point k-mesh for the optics, 135 bands, k·p interpolation between the k-points): 2.6 min on 4 vCPUs (Intel Xeon).", "r²SCAN single point with independent-particle optics (12 atoms, 200 k-points, 1 k-point for the optics, 37 empty bands): 72 s on 4 vCPUs (Intel Xeon).", "Together these used 64 vCPU-minutes."]}}